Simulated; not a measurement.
{"formula": "C10H4Cl5NO2S", "space_group": "P-1", "property": "spin–orbit splittings at the band edges", "method": {"name": "r²SCAN with spin–orbit coupling", "program": "dft", "known_error": "In our tests on 11 semiconductors with no atom heavier than tellurium, r²SCAN's split-off energies were typically 5% under the measured ones (in Carrier and Wei, arXiv:cond-mat/0403409), while its gaps are usually too narrow, and its spin splittings have had only one test against measurement (Sakano et al., arXiv:1205.3005)."}, "notes": ["The bands, and so the gap, were made self-consistent with spin–orbit coupling, with no atom moved.", "The crystal has an inversion, which with time reversal keeps every level twofold, so no band's spins are split.", "Coordinates of k are in the reciprocal axes of the conventional cell.", "The remaining notes are on the crystal's structure and ground state.", "In a crystal of molecules, the gap in r²SCAN+rVV10 was typically 35 to 45% narrower than by G₀W₀ in our tests."], "structure": {"cell": {"a": 6.561, "b": 10.566, "c": 10.671, "alpha": 68.87, "beta": 84.59, "gamma": 79.82}, "sites": [["C", "2i", 0.003, 0.3168, 0.022], ["C", "2i", 0.1052, 0.3371, 0.2227], ["C", "2i", 0.1025, 0.6258, 0.7462], ["C", "2i", 0.1587, 0.3078, 0.1059], ["C", "2i", 0.2043, 0.6431, 0.9494], ["C", "2i", 0.2569, 0.6141, 0.8327], ["C", "2i", 0.2613, 0.7257, 0.49], ["C", "2i", 0.3479, 0.7393, 0.3644], ["C", "2i", 0.4007, 0.0982, 0.7159], ["C", "2i", 0.4188, 0.8649, 0.2723], ["H", "2i", 0.2242, 0.3316, 0.2891], ["H", "2i", 0.3187, 0.2771, 0.0802], ["H", "2i", 0.3209, 0.6345, 0.0187], ["H", "2i", 0.417, 0.581, 0.8089], ["O", "2i", 0.2994, 0.5231, 0.3856], ["O", "2i", 0.4477, 0.6472, 0.202], ["N", "2i", 0.3657, 0.6301, 0.3145], ["S", "2i", 0.1696, 0.5803, 0.6011], ["Cl", "2i", 0.068, 0.2766, 0.8783], ["Cl", "2i", 0.2332, 0.2026, 0.5928], ["Cl", "2i", 0.2535, 0.9682, 0.1468], ["Cl", "2i", 0.2394, 0.867, 0.5359], ["Cl", "2i", 0.3214, 0.9479, 0.8163]], "relaxed_in": "r²SCAN+rVV10", "starting_structure": "a measured one from the Crystallography Open Database"}, "values": {"r²SCAN_gap_without_the_coupling_eV": 2.34, "r²SCAN_gap_with_the_coupling_eV": 2.34, "valence_top_at": "near k = (0.12, 0.21, −0.31)", "conduction_bottom_at": "zone-boundary point k = (0, 0.5, 0.5)", "valence_spin_splitting_meV": 0, "valence_spin_splitting_coefficient_α_eV_Å": 0, "conduction_spin_splitting_meV": 0, "conduction_spin_splitting_coefficient_α_eV_Å": 0}, "ground_state": {"method": "r²SCAN+rVV10", "program": "dft", "energy_above_hull_meV_per_atom": 410, "magnetic_order": "none"}, "notes_on_the_results": {"notes": ["Without the coupling, neither edge is a threefold level that lies clear of the other bands, so no split-off energy is given.", "The remaining notes are on the crystal's structure and ground state.", "Its volume ends 7% smaller than in the measured structure from which it began. The calculation leaves out thermal and zero-point expansion."]}, "run_times": {"this_property": ["r²SCAN single point, 2 runs (46 atoms): 11 s (18 k-points) and 29 s (60 k-points) on 16 vCPUs (Intel Xeon).", "r²SCAN single point with band energies, 2 runs (46 atoms, 18 k-points, bands at 75 k-points): 27 to 41 s each on 16 vCPUs (Intel Xeon).", "r²SCAN+SOC single point with band energies (46 atoms, 18 k-points, with a search for the band edges over many further k-points): 20 s on 16 vCPUs (AMD EPYC).", "Together these used 34 vCPU-minutes."]}}